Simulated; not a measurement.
{"fragment": "cyclo[CCHCH2CH2CHCH]", "formula": "C6H7", "face": "Co(0001)", "about": "Part of a network of reactions for the thermal atomic layer deposition of Co on itself. The slab was cut from the crystal at rev-vdW-DF2's lattice (a = 2.478, c = 4.003 Å), and is 6.0 Å thick, with its lowest 50% of atoms held. It's a magnet in rev-vdW-DF2, with up to 1.7 μB on an atom, and the learned potentials that proposed its structures take no spin. In rev-vdW-DF2's tests of this slab with Cl, CO and an adatom, a finer k-mesh than the energies' moved an energy of adsorption by up to 0.02 eV (1.2%), a wider cell (where the site was the same) by 0.01 eV (0.7%), and more held layers by 0.02 eV (0.9%), where the percentages are of those energies' mean size. r²SCAN+rVV10 makes the clean slab a stronger magnet than rev-vdW-DF2 does (1.80 μB an atom against 1.67), and can stand apart on it: counted from CH₄ and H₂, it puts a C atom 0.67 eV higher, against at most 0.13 on the pure metals without spin.", "method": "Plane-wave PAW DFT. rev-vdW-DF2 made the structures and vibrations, from starts that learned potentials proposed, and r²SCAN+rVV10, optB88-vdW and RPBE are single points on those structures. optB88-vdW is close kin to rev-vdW-DF2, so their agreement shows little, and RPBE has no dispersion, so it binds large fragments too weakly. A star marks what is adsorbed. Each fragment is alone in its cell on a clean face, where a film that grows is crowded and rough. Energies are electronic, with no zero-point energy unless they say so. The slab is Co64, with its lowest 32 atoms held, in a cell of 0.85 nm² by 22.5 Å, with a dipole correction. Its k-mesh is 2×2 shifted for structures and 3×3 shifted for energies, which are extrapolated from a Gaussian smearing of 0.2 eV. Each energy had a search for lower electronic states. rev-vdW-DF2's also tested for a magnet, and the other methods have spin only where it found one. Free molecules and solids were relaxed in rev-vdW-DF2 too, in cells and meshes of their own, and each method has one cutoff for them and the slab. Atoms count as bonded within 1.22 times the sum of their covalent radii plus 0.1 Å, and hollows of different stacking aren't told apart. Wavenumbers are with the slab held still, so by the reduced mass the stretch of a bond to one of its atoms is too low, by up to about half where that atom is much the lighter.", "search": "The learned potential PET-MAD relaxed 112 starts, which were made by docking it at random sites. It then tried 96 changes to the lowest. Another learned potential relaxed 144 more starts. DFT relaxed 5 of the proposed structures.", "known_errors": ["Against 9 binding energies of H, O and small molecules on Ru, Rh and Ir, derived from measurements, the mean absolute error was 0.33 eV (29% of the mean size) in rev-vdW-DF2, 0.49 (43%) in r²SCAN+rVV10, 0.33 (29%) in optB88-vdW and 0.29 (25%) in RPBE. In rev-vdW-DF2, all of them were too strong. RPBE's error is mostly that of NH₃ and two alkanes, which it binds too weakly or not at all. In rev-vdW-DF2, 7 differences between them of over 0.2 eV (0.61 on average) were 25% off, and 100% had the right sign. So rev-vdW-DF2 missed our pass mark (0.2 eV and 25%, with differences under 50% off and 85% right in sign). Trends between faces are barely tested. No measured case had a halogen, a precursor or a large ligand, or was on Mo or a compound.", "A random 75 early fragments were searched again, about three times as hard and from another seed. In rev-vdW-DF2 that found a state over 0.1 eV lower (3% of a mean formation energy) in 6 of them, by at most 0.8 eV. The larger ones among them had had about 50 to 65 starts on PET-MAD, where later ones have 112."], "first_starts_that_became_something_else_on_PET-MAD": {"cyclo[CCH2CH2CHCCH]* + H*": 4, "cyclo[CCHCHCH2CHCH]* + H*": 4, "cyclo[CCH(CH)CH2CH2CH]*": 2, "cyclo[CH(C)CH2CH2CHCH]*": 2, "others": 3}, "formation_energy_eV": {"reaction": "6 CH4(g) → cyclo[CCHCH2CH2CHCH]* + 8.5 H2(g)", "rev-vdW-DF2": 5.53, "r²SCAN+rVV10": 6.43, "optB88-vdW": 5.62, "RPBE": 7.9, "range": "2.37 eV, 37% of their mean size (0.90 eV without RPBE)", "signs": "agree"}, "in_rev-vdW-DF2": {"bonded": "C to 2 Co; C to 1 Co (×3)", "bonds_to_the_slab_Å": {"C1–Co(s)": [1.89, 2.2], "C2–Co(s)": [1.98], "C4–Co(s)": [2.13], "C12–Co(s)": [2.1]}, "own_bonds_Å": {"C1–C2": 1.47, "C2–C4": 1.43, "C4–C6": 1.52, "C6–C9": 1.53, "C1–C12": 1.42, "C9–C12": 1.51}, "bader_charge_e": -0.56, "bader_charges_e": {"C1": -0.3, "C2": -0.15, "C4": -0.14, "C6": 0.03, "C9": 0.05, "C12": -0.14}, "work_function_eV": {"clean": 5.21, "with_it": 4.2}, "d_band_centre_of_the_bonded_atoms_when_clean_eV": -1.39, "moment_of_the_cell_μB": {"clean": 106.89, "with_it": 104.98}, "largest_move_of_a_slab_atom_Å": 0.14, "wavenumbers_cm-1": "75 106 135 192 218 301 328 411 504 529 584 666 733 760 829 834 902 932 941 967 1040 1104 1125 1164 1196 1231 1283 1304 1334 1347 1411 1432 2574 2885 2938 2942 2968 2990 3006", "poses_and_their_eV_above_it_on_the_structures_mesh": [["C to 2 Co; C to 1 Co (×3)", 0.0], ["C to 2 Co; C to 1 Co (×3)", 0.02], ["C to 3 Co; C to 2 Co; C to 1 Co (×2)", 0.13], ["C to 3 Co; C to 2 Co", 0.2]], "structure_Å": "C1 0.00 0.00 1.59; C2 1.36 0.43 1.94; H3 2.11 -0.32 2.22; C4 1.58 1.83 2.13; H5 2.58 2.14 2.46; C6 0.43 2.68 2.66; H7 0.81 3.30 3.49; H8 0.05 3.45 1.94; C9 -0.76 1.83 3.13; H10 -1.64 2.47 3.30; H11 -0.50 1.37 4.10; C12 -1.09 0.72 2.15; H13 -2.05 0.22 2.30; Co(s) 0.07 -1.08 0.04; Co(s) -1.13 1.12 0.08; Co(s) 1.43 1.19 0.11"}, "run_times": ["a search for a fragment's poses with the learned potential PET-MAD (77 atoms): 608 s on 16 vCPUs (Intel Xeon).", "relaxations with a learned potential, and not DFT (77 atoms): 19 s on one shared H100.", "rev-vdW-DF2 relaxation of a slab, 6 runs (64 to 77 atoms): 82 to 517 s each on 16 vCPUs (AMD EPYC, Intel Xeon).", "rev-vdW-DF2 single point on a slab, with a search for lower electronic states, 3 runs (64 to 77 atoms): 138 to 294 s each on 16 vCPUs (AMD EPYC, Intel Xeon).", "r²SCAN+rVV10 single point on a slab, with a search for lower electronic states, 2 runs (64 to 77 atoms): 241 to 685 s each on 16 vCPUs (AMD EPYC, Intel Xeon).", "optB88-vdW single point on a slab, with a search for lower electronic states, 2 runs (64 to 77 atoms): 210 to 277 s each on 16 vCPUs (AMD EPYC, Intel Xeon).", "RPBE single point on a slab, with a search for lower electronic states, 2 runs (64 to 77 atoms): 124 to 596 s each on 16 vCPUs (AMD EPYC, Intel Xeon).", "rev-vdW-DF2 force constants of an adsorbate by finite differences in the DFT code, 3 runs (77 atoms): 823 to 1,368 s each on 16 vCPUs (Intel Xeon)."]}